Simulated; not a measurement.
{"formula": "Cd2SnGeAs4", "space_group": "I-4", "property": "phonon spectrum", "method": {"name": "harmonic phonons by finite displacements in r²SCAN+rVV10", "program": "The DFT code for the forces and phonopy 4.13 for the interpolation, with our own scripts for the force constants and sums", "known_error": "In our tests on crystals that r²SCAN makes metals without moments, the entropy at 298 K was typically 2% from the measured one and at worst 13% too low (13 crystals), the highest optical frequency at Γ, without any longitudinal shift, typically 4% and at worst 14% (14), and the zone's boundary wasn't tested."}, "notes": ["The force constants are from frozen waves at 4 distinct wavevectors, on a superlattice that is at least 12 Å across.", "The electrons are smeared by 0.15 eV, which weakens any anomaly that comes from the Fermi surface.", "The sums over the modes are given whether or not the crystal survives to each temperature, and leave out anharmonicity, thermal expansion and the electrons' part.", "The k-points can move a metal's low modes far: in our tests a denser mesh raised one by half in one metal, and made a large imaginary one real in another.", "An instability that the Fermi surface causes between the calculated wavevectors could be missed, as could a weak one to a uniform strain.", "The Debye temperature is that of a Debye spectrum with the same mean frequency, and can lie far from the usual one, which rests on the sound waves.", "The dispersion's lines are in the reciprocal axes of the conventional cell, and run from Γ up to the wave that doubles the primitive cell. A point with * is interpolated, which is least sure for the lowest branches, and can make a real mode imaginary.", "Wavevectors q are in the reciprocal axes of the conventional cell.", "The values leave out spin–orbit coupling."], "caution": "Some of these results are doubtful; see the notes after them.", "values": {"has_imaginary_modes": false, "highest_frequency_cm-1": 265, "optical_frequencies_at_gamma_cm-1": [43, 43, 64, 70, 83, 83, 147, 147, 177, 181, 186, 196, 196, 197, 202, 225, 225, 232, 257, 257, 257], "frequencies_at_zone_boundary_cm-1": {"q = (0, 0, 1)": [38, 38, 48, 48, 49, 55, 61, 61, 103, 115, 160, 160, 193, 193, 193, 198, 204, 208, 228, 228, 232, 261, 262, 262], "q = (1/2, 1/2, 0)": [38, 39, 43, 44, 49, 53, 75, 75, 122, 130, 155, 157, 184, 188, 193, 196, 206, 209, 226, 228, 230, 258, 258, 262], "q = (1/2, 0, 1/2)": [43, 46, 51, 57, 61, 70, 79, 80, 107, 114, 142, 146, 177, 184, 196, 201, 203, 208, 224, 232, 233, 251, 263, 264]}, "dispersion_cm-1": {"(ζ, 0, 0)": {"ζ = 0": [0, 0, 0, 43, 43, 64, 70, 83, 83, 147, 147, 177, 181, 186, 196, 196, 197, 202, 225, 225, 232, 257, 257, 257], "ζ = 1/4*": [30, 34, 46, 48, 53, 62, 69, 81, 84, 139, 142, 168, 178, 187, 195, 198, 201, 202, 224, 228, 233, 253, 260, 260], "ζ = 1/2*": [43, 49, 50, 53, 63, 71, 77, 79, 102, 124, 134, 151, 174, 186, 197, 202, 203, 208, 224, 232, 233, 251, 263, 264], "ζ = 3/4*": [43, 46, 51, 52, 58, 61, 64, 70, 107, 120, 143, 155, 181, 188, 198, 201, 206, 210, 227, 230, 232, 256, 263, 263], "ζ = 1": [38, 38, 48, 48, 49, 55, 61, 61, 103, 115, 160, 160, 193, 193, 193, 198, 204, 208, 228, 228, 232, 261, 262, 262]}, "(ζ, ζ, 0)": {"ζ = 0": [0, 0, 0, 43, 43, 64, 70, 83, 83, 147, 147, 177, 181, 186, 196, 196, 197, 202, 225, 225, 232, 257, 257, 257], "ζ = 1/8*": [22, 23, 38, 43, 48, 62, 68, 81, 84, 142, 146, 173, 180, 186, 194, 197, 200, 201, 225, 226, 232, 255, 258, 260], "ζ = 1/4*": [38, 40, 44, 47, 58, 68, 73, 74, 85, 135, 148, 165, 177, 188, 195, 198, 201, 204, 225, 228, 232, 254, 260, 261], "ζ = 3/8*": [40, 42, 46, 47, 56, 57, 69, 79, 105, 136, 152, 159, 178, 190, 195, 197, 203, 208, 226, 229, 231, 256, 260, 261], "ζ = 1/2": [38, 39, 43, 44, 49, 53, 75, 75, 122, 130, 155, 157, 184, 188, 193, 196, 206, 209, 226, 228, 230, 258, 258, 262]}, "(0, 0, ζ)": {"ζ = 0": [0, 0, 0, 43, 43, 64, 70, 83, 83, 147, 147, 177, 181, 186, 196, 196, 197, 202, 225, 225, 232, 257, 257, 257], "ζ = 1/4*": [12, 12, 27, 44, 44, 62, 68, 79, 79, 150, 150, 169, 182, 187, 195, 195, 198, 206, 225, 225, 232, 257, 258, 258], "ζ = 1/2*": [24, 24, 45, 45, 51, 58, 67, 72, 72, 153, 155, 155, 186, 192, 194, 194, 199, 211, 226, 226, 231, 259, 259, 259], "ζ = 3/4*": [35, 35, 46, 46, 52, 56, 65, 65, 84, 133, 159, 159, 191, 194, 194, 198, 199, 211, 227, 227, 232, 260, 261, 261], "ζ = 1": [38, 38, 48, 48, 49, 55, 61, 61, 103, 115, 160, 160, 193, 193, 193, 198, 204, 208, 228, 228, 232, 261, 262, 262]}}, "density_of_states": {"bin_width_cm-1": 20, "percent_of_modes": [0, 3, 17, 12, 2, 2, 5, 8, 3, 14, 9, 12, 6, 7]}, "mean_frequency_cm-1": 151, "mean_frequency_by_element_cm-1": {"Cd": 100, "Sn": 134, "Ge": 186, "As": 171}, "debye_temperature_of_the_mean_frequency_K": 289, "widest_gap_cm-1": 18, "branch_groups": [{"branches": 18, "range_cm-1": [0, 212], "kinetic_energy_percent": {"As": 48, "Cd": 33, "Sn": 11}}, {"branches": 3, "range_cm-1": [224, 233], "kinetic_energy_percent": {"As": 66, "Sn": 31}}, {"branches": 3, "range_cm-1": [251, 265], "kinetic_energy_percent": {"Ge": 52, "As": 47}}], "zero_point_energy_meV_per_atom": 28.0, "vibrational_free_energy_meV_per_atom": {"50 K": 27, "100 K": 21, "200 K": -2, "298 K": -37, "600 K": -185, "1000 K": -442}, "vibrational_entropy_J_per_K_mol_atoms": {"50 K": 6.3, "100 K": 15.2, "200 K": 29.0, "298 K": 38.1, "600 K": 55.1, "1000 K": 67.7}, "isochoric_heat_capacity_J_per_K_mol_atoms": {"50 K": 9.2, "100 K": 16.7, "200 K": 22.2, "298 K": 23.6, "600 K": 24.6, "1000 K": 24.8}, "isochoric_specific_heat_at_298_K_J_per_g_K": 0.264, "mean_on_site_force_constant_N_per_m": {"Cd": 90, "Sn": 166, "Ge": 177, "As": 151}, "rms_displacement_along_one_axis_at_298_K_Å": {"Cd": 0.132, "Sn": 0.104, "Ge": 0.099, "As": 0.106}, "rms_displacement_along_one_axis_at_0_K_Å": {"Cd": 0.047, "Sn": 0.039, "Ge": 0.042, "As": 0.043}, "rms_displacement_by_axis_at_298_K_Å": {"Cd": {"c": 0.135, "perpendicular to c": 0.131}, "Sn": {"c": 0.1, "perpendicular to c": 0.105}, "Ge": {"c": 0.096, "perpendicular to c": 0.1}, "As": {"c": 0.11, "perpendicular to c": 0.104}}}, "structure": {"cell": {"a": 6.034, "c": 11.614}, "sites": [["Cd", "2a", 0, 0, 0], ["Cd", "2c", 0, 0.5, 0.25], ["Sn", "2b", 0, 0, 0.5], ["Ge", "2d", 0, 0.5, 0.75], ["As", "8g", 0.2337, 0.264, 0.6306]], "relaxed_in": "r²SCAN+rVV10", "starting_structure": "a calculated one from the Materials Project"}, "ground_state": {"method": "r²SCAN+rVV10", "program": "dft", "energy_above_hull_meV_per_atom": 3, "magnetic_order": "none"}, "notes_on_the_results": {"notes": ["The zone's boundary is listed only where a wave doubles the cell. The softest mode there has 68% of its kinetic energy on Cd and 31% on As, and moves the atoms mostly perpendicular to c. Cd moves furthest.", "It's calculated as a metal, without LO–TO splitting, so if the real crystal has a gap, the top of each band of modes may be too low.", "The remaining notes are on the crystal's structure and ground state.", "In r²SCAN+rVV10, a gap as narrow as this crystal's is often half the real one, or less."]}, "run_times": {"this_property": ["r²SCAN+rVV10 single point, 59 runs: from 16 s (8 atoms, 8×8×8 k-mesh) to 2.9 min (16 atoms, 256 k-points) on 16 vCPUs, summing to 60 min.", "phonopy, phonon spectrum and thermal properties from given force constants (8 atoms): 1 s on 4 vCPUs (Intel Xeon).", "phonopy, phonon density of states from given force constants (8 atoms): 1 s on 4 vCPUs (Intel Xeon).", "phonopy, phonon dispersion from given force constants (8 atoms): 1 s on 4 vCPUs (Intel Xeon).", "Together these used 16 vCPU-hours."]}}